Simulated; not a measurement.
{"property": "formation energy and charge levels of a defect in a 2D semiconductor or insulator", "host": "monolayer SnSe₂ (1T)", "formula": "SnSe2", "defect": "In on a site of Sn", "symbol": "In_Sn", "series": ["Atoms on a site of Sn, in monolayer SnSe₂, with what is put in changing", "Monolayers with In on the site of a cation, with the host changing"], "method": "Plane-wave PAW DFT in our DFT code, on a free-standing monolayer that repeats only in its plane, with no symmetry and no vibrations. r²SCAN+rVV10 made 69 rough relaxations in a cell of 36 sites at one k-point, from different sites, remade bonds, random moves and net spins, and from the lowest neutral shapes among 120 relaxations in the learned potential PET-MAD and in another. r²SCAN+rVV10 relaxed the lowest few at each charge in the main cell of 108 sites at Γ, and HSE06, which has no dispersion here, relaxed the lowest few of those, and each charge's shape at the next. r²SCAN+rVV10 also tried HSE06's lowest. rev-vdW-DF2 relaxed only r²SCAN+rVV10's lowest, or failing that HSE06's. Each of these three functionals has its own lattice, which is held. Forces were brought under 0.025 eV/Å. The charges from −2 to +2 were tried. The screened hybrid is a single point on HSE06's structure. It is r²SCAN with a share of exact exchange that follows the sheet's calculated screening, from 10% at short range to 100% at long range. Spin–orbit coupling is only in the values that name it, which are single points with any moment along the normal. Each listed charge's lowest state in the main cell was tested by our DFT code's search for lower electronic states. A charged cell is corrected to a lone defect by our own form of the dielectric-slab correction (after Komsa and others, Phys. Rev. X 4, 031044), with r²SCAN+rVV10's static polarisabilities and the far atoms' potentials. VASP 6.6.1 repeated r²SCAN+rVV10's structures as single points.", "lab_check_and_known_error": "This kind missed its lab check for levels, sites and ionisation energies, and passed it for the type of doping. The levels were measured by tunnelling in Mo and W dichalcogenides on substrates, while these sheets are free, and are themselves uncertain by 0.1 to 0.35 eV. With spin–orbit shifts added, HSE06's one-electron levels missed 21 measured depths by 0.30 eV on average (14% of the gap, against a mark of 10%), mostly by being shallower, and ordered 87% of clearly different pairs rightly. Its charge transition levels missed 12 by 0.29 eV (15%), the screened hybrid's by 0.27 (14%), and both ordered only 55% rightly. HSE06 had the measured type of doping in 24 of 26 cases, and the site, shape or spin in 10 of 14, some of them measured on thicker crystals, and two hosts' ionisation energies missed by 3% on average. Before doubtful measurements were set aside those were 25 of 29, 10 of 15 and, for three hosts, 6%. No formation energy was checked against a measurement. In r²SCAN+rVV10, and mostly in Mo and W dichalcogenides, a cell about twice as large moved formation energies and levels by 0.02 eV on average (under 1% of the mean energy or gap), though a shallow carrier's can move by 0.2. In that functional VASP repeated 49 formation energies to 0.02 eV on average (0.7% of their mean size), and 99 levels to under 0.01 eV (0.3% of the gap). In 59 cases from across this kind, a search with three times the starts found an HSE06 state that was over 0.1 eV lower (4% of a typical gap) at 10 of 195 charges, by up to 0.85 eV, though at none in a Mo or W dichalcogenide.", "definitions": "A defect counts as named while its guests stay near their sites and no other atom leaves its own by most of a bond. Other defects of the same atoms, such as swaps, weren't searched in full. Charge transition levels are thermodynamic, between the lowest shapes and spins found at each charge, and include the weakly screened energy of charging a sheet in vacuum. Of the band gaps, only the screened hybrid's and G₀W₀'s have that energy too, so a level just beyond another method's edge (a negative depth) can be inside a free sheet's gap. The screened hybrid's depths can be a few tenths of an eV too large, as its gap is mostly wider than G₀W₀'s and lacks spin–orbit coupling. A substrate or a dielectric would narrow the gap, and make donors and acceptors shallower. A carrier spreads over the cell if its mean weight on the outer half of the atoms is over 60% of that on all. A charge that is only such a carrier isn't counted, and a method that doesn't hold a charge has no value for its levels. A defect that is positive at mid-gap acts as a donor, and one that is negative as an acceptor, while a neutral one may still be a deep trap. There two charges are given where a level lies within 0.1 eV, and a neutral defect's spread carrier counts as given up. The screening length is 2π times the in-plane polarisability. One-electron levels are Kohn–Sham eigenvalues above that method's valence band, aligned by the far atoms with no charge correction. They're among the ten bands on either side of the last filled one, less those that spread over the cell. Without spin or spin–orbit coupling each holds two electrons. HSE06's solid reservoirs have r²SCAN+rVV10's cells, which are scaled to its own minimum unless they hold layers, chains or molecules. In a limit that is rich in one of the host's elements, the monolayer sets the other's, and no further compound is considered. A method in which the monolayer is unstable against its elements has no such limits. Heights count from the bent sheet, and nearest atoms are in Å from the defect's middle, with z along the normal. Moments are Hirshfeld's. A small v is a vacancy.", "notes": ["In_Sn(+2) ended with another shape in rev-vdW-DF2 than it started with.", "At the charge -2, r²SCAN+rVV10 didn't hold a further electron at the defect.", "In the screened hybrid the charge +2 isn't listed as stable, since it's the lowest only at Fermi levels where the perfect sheet itself traps carriers, or within 0.05 eV of those."], "host_values": {"lattice_constants_Å": {"HSE06": [3.823], "r²SCAN+rVV10": [3.815], "rev-vdW-DF2": [3.848]}, "bonds_in_HSE06_Å": {"Sn–Se": [2.7]}, "band_gap_eV": {"HSE06": 1.52, "screened hybrid": 2.36, "r²SCAN+rVV10": 1.1, "rev-vdW-DF2": 0.71, "r²SCAN+rVV10 with spin–orbit coupling": 1.08, "G₀W₀ from r²SCAN, on HSE06's structure": 2.19}, "valence_band_from_the_vacuum_eV": {"HSE06": -6.58, "screened hybrid": -7.05, "r²SCAN+rVV10": -6.34, "rev-vdW-DF2": -6.17, "r²SCAN+rVV10 with spin–orbit coupling": -6.29}, "static_screening_length_in_r²SCAN+rVV10_Å": 57.8, "carriers_trapped_by_the_perfect_sheet": {"about": "In the same cells and methods, the sheet with no defect was searched for a pair of holes or of electrons that traps itself, from joined atoms and broken bonds, and in HSE06 for a single carrier, from a few distortions. A positive depth means that they are lower trapped than in the band, and a negative one that the state is metastable. No barrier to trapping was calculated, and none of this was checked against a measurement.", "states": [{"carriers": "two holes", "structure_in_HSE06": "Of the host's atoms, these have drawn together: Se–Se from 3.82 to 2.39 Å. Of the host's atoms, these have drawn apart: Se–Sn from 2.70 to 3.85 Å (×2). The sheet bends by 0.2 Å across the cell.", "transition": "(+2/0)", "above_the_valence_band_eV": {"HSE06": -0.08, "screened hybrid": 0.24, "r²SCAN+rVV10": -0.44}}]}, "formation_energy_eV_per_formula_unit": {"HSE06": -1.22, "r²SCAN+rVV10": -1.11, "rev-vdW-DF2": -0.81}}, "formation_energy_when_neutral_eV": {"caution": "Some of these results are doubtful; see the notes after them.", "from solid In (I4/mmm) and α-Sn": {"HSE06": 0.64, "r²SCAN+rVV10": 0.44, "rev-vdW-DF2": 0.47, "r²SCAN+rVV10 in VASP": 0.44}, "on the two limits": "They are lower bounds, since a guest's own compounds with the host's elements may form first, which can raise them by several eV.", "Sn-rich, with In from solid In (I4/mmm)": {"HSE06": 0.64, "r²SCAN+rVV10": 0.44, "rev-vdW-DF2": 0.47}, "Se-rich, with In from solid In (I4/mmm)": {"HSE06": -0.57, "r²SCAN+rVV10": -0.68, "rev-vdW-DF2": -0.34}, "notes_on_the_results": {"caution": ["In rev-vdW-DF2 a carrier spreads over the cell, unlike in HSE06."]}}, "charge_with_the_Fermi_level_at_mid_gap": {"HSE06": "-1", "screened hybrid": "-1", "r²SCAN+rVV10": "-1", "rev-vdW-DF2": "-1"}, "charges_stable_within_the_gap": {"HSE06": [1, -1], "screened hybrid": [1, -1]}, "charge_transition_levels": [{"transition": "(+2/+1)", "from_the_vacuum_eV": {"HSE06": -6.82, "screened hybrid": -6.91, "r²SCAN+rVV10": -6.89, "rev-vdW-DF2": -6.69, "r²SCAN+rVV10 with spin–orbit coupling": -6.88, "r²SCAN+rVV10 in VASP": -6.87}, "above_the_valence_band_eV": {"HSE06": -0.24, "screened hybrid": 0.13, "r²SCAN+rVV10": -0.55, "rev-vdW-DF2": -0.52, "r²SCAN+rVV10 with spin–orbit coupling": -0.58}, "below_the_conduction_band_eV": {"HSE06": 1.76, "screened hybrid": 2.23, "r²SCAN+rVV10": 1.65, "rev-vdW-DF2": 1.23, "r²SCAN+rVV10 with spin–orbit coupling": 1.66}, "notes_on_the_results": {"caution": ["In HSE06 and the screened hybrid the perfect sheet's own level for trapped holes is deeper than this one or within 0.2 eV of it, so in this step the defect holds them little better, if at all."]}}, {"transition": "(+1/0)", "caution": "Some of these results are doubtful; see the notes after them.", "from_the_vacuum_eV": {"HSE06": -5.77, "screened hybrid": -5.98, "r²SCAN+rVV10": -6.17, "rev-vdW-DF2": -6.07, "r²SCAN+rVV10 with spin–orbit coupling": -6.18, "r²SCAN+rVV10 in VASP": -6.17}, "above_the_valence_band_eV": {"HSE06": 0.81, "screened hybrid": 1.06, "r²SCAN+rVV10": 0.17, "rev-vdW-DF2": 0.11, "r²SCAN+rVV10 with spin–orbit coupling": 0.11}, "below_the_conduction_band_eV": {"HSE06": 0.71, "screened hybrid": 1.3, "r²SCAN+rVV10": 0.94, "rev-vdW-DF2": 0.6, "r²SCAN+rVV10 with spin–orbit coupling": 0.97}, "notes_on_the_results": {"caution": ["In rev-vdW-DF2 a carrier spreads over the cell, unlike in HSE06. In HSE06 the charge 0 is never the lowest (negative U)."]}}, {"transition": "(0/-1)", "caution": "Some of these results are doubtful; see the notes after them.", "from_the_vacuum_eV": {"HSE06": -6.11, "screened hybrid": -6.18, "r²SCAN+rVV10": -5.92, "rev-vdW-DF2": -5.79, "r²SCAN+rVV10 with spin–orbit coupling": -5.9, "r²SCAN+rVV10 in VASP": -5.92}, "above_the_valence_band_eV": {"HSE06": 0.47, "screened hybrid": 0.87, "r²SCAN+rVV10": 0.41, "rev-vdW-DF2": 0.39, "r²SCAN+rVV10 with spin–orbit coupling": 0.4}, "below_the_conduction_band_eV": {"HSE06": 1.06, "screened hybrid": 1.49, "r²SCAN+rVV10": 0.69, "rev-vdW-DF2": 0.32, "r²SCAN+rVV10 with spin–orbit coupling": 0.68}, "notes_on_the_results": {"caution": ["In rev-vdW-DF2 a carrier spreads over the cell, unlike in HSE06. In HSE06 the charge 0 is never the lowest (negative U)."]}}, {"transition": "(+1/-1)", "from_the_vacuum_eV": {"HSE06": -5.94, "screened hybrid": -6.08, "r²SCAN+rVV10": -6.05, "rev-vdW-DF2": -5.93, "r²SCAN+rVV10 with spin–orbit coupling": -6.04, "r²SCAN+rVV10 in VASP": -6.05}, "above_the_valence_band_eV": {"HSE06": 0.64, "screened hybrid": 0.97, "r²SCAN+rVV10": 0.29, "rev-vdW-DF2": 0.25, "r²SCAN+rVV10 with spin–orbit coupling": 0.25}, "below_the_conduction_band_eV": {"HSE06": 0.88, "screened hybrid": 1.39, "r²SCAN+rVV10": 0.82, "rev-vdW-DF2": 0.46, "r²SCAN+rVV10 with spin–orbit coupling": 0.82}}], "agreement_of_the_methods": "HSE06, r²SCAN+rVV10 and rev-vdW-DF2 agree on the sign of the formation energy from the elements, and span 0.20 eV, or 31% of the largest. HSE06, screened hybrid, r²SCAN+rVV10 and rev-vdW-DF2 agree on its charge at mid-gap. From the vacuum, the 4 functionals' (+2/+1) levels span 0.22 eV, or 14% of HSE06's gap. From the vacuum, the 4 functionals' (+1/0) levels span 0.40 eV, or 26% of HSE06's gap. From the vacuum, the 4 functionals' (0/-1) levels span 0.39 eV, or 26% of HSE06's gap. From the vacuum, the 4 functionals' (+1/-1) levels span 0.15 eV, or 10% of HSE06's gap.", "states": [{"charge": 2, "method": "HSE06", "net_spin_μB": 1, "structure": "One Se lies 1.80 Å along the normal and 0.30 Å sideways from a site of Sn, with 2 Se at 2.33 and 2.83 Å and 1 In at 2.62 Å. From it, that site's other neighbours are 3 Se at 4.13, 4.20 and 4.35 Å. One In lies 0.81 Å along the normal and 0.05 Å sideways from a site of Sn, with 4 Se at 2.55 (×2), 2.57 and 2.62 Å. A site of Se is empty, and around it Sn–Sn is 4.37 Å, against 3.82 Å in the perfect sheet. Those two sites are 2.70 Å apart. The sheet bends by 0.2 Å across the cell.", "largest_moments_μB": ["Se 0.42", "Se 0.28"], "Bader_charges_e": ["Se -0.20", "In +1.13"], "one_electron_levels_in_the_gap_eV": {"HSE06": ["0.32: up, filled, 90% on Se, 9% on Sn", "1.28: down, empty, 77% on Se, 23% on Sn"], "r²SCAN+rVV10 with spin–orbit coupling": ["0.29: filled", "0.81: empty"]}, "charge_correction_eV": 2.23, "nearest_atoms": ["Se 0.49 0.49 1.70", "In 0.68 0.30 -0.91", "Se 0.64 2.82 1.69", "Se 2.80 1.51 -1.66", "Se 0.79 -2.10 -1.78", "Se -1.35 1.59 -1.83", "Se 2.91 -1.00 1.65", "Sn -1.15 -3.29 -0.37", "Sn -3.33 0.49 -0.39", "Se -4.89 -0.73 1.39", "Se -3.00 -4.03 1.40", "Se 0.66 -4.03 1.41", "Se -3.09 2.44 1.37", "Se -2.97 -1.83 -1.64", "Sn 4.62 0.29 0.01", "Sn 2.70 3.68 -0.05", "Sn 2.72 -3.05 -0.07", "Sn -1.24 3.74 -0.14"], "next_states_found": [{"higher_by_eV": {"HSE06": 0.27}, "net_spin_μB": 1, "structure": "One Se lies 0.70 Å outwards and 0.85 Å sideways from a site of Se, with 1 Se at 2.24 Å and 1 Sn at 2.87 Å. From it, that site's other neighbours are 1 Sn at 4.27 Å. One Se lies 0.70 Å outwards and 0.86 Å sideways from a site of Se, with 1 Se at 2.24 Å and 1 Sn at 2.88 Å. From it, that site's other neighbours are 1 Sn at 4.28 Å. One In lies 0.77 Å along the normal and 0.25 Å sideways from a site of Sn, with 4 Se at 2.60 (×3) and 2.65 Å. The sheet bends by 0.4 Å across the cell."}]}, {"charge": 1, "method": "HSE06", "net_spin_μB": 0, "structure": "One In lies 0.26 Å along the normal and 0.07 Å sideways from a site of Sn, with 6 Se at 2.68 (×2), 2.70, 2.72 and 2.88 (×2) Å. Of the host's atoms, these have drawn together: Se–Se from 3.82 to 2.39 Å. Of the host's atoms, these have drawn apart: Se–Sn from 2.70 to 3.86 Å and Se–Sn from 2.70 to 3.88 Å. The sheet bends by 0.2 Å across the cell.", "Bader_charges_e": ["In +1.24"], "one_electron_levels_in_the_gap_eV": {"HSE06": [], "r²SCAN+rVV10 with spin–orbit coupling": []}, "charge_correction_eV": 0.54, "nearest_atoms": ["In 0.00 0.00 0.39", "Se 1.18 1.38 -1.83", "Se 0.00 -2.15 -1.28", "Se -1.20 1.39 -1.83", "Se -2.00 -1.06 1.82", "Se 2.00 -1.06 1.82", "Se 0.00 2.43 1.56", "Sn 1.89 -3.27 0.23", "Sn -1.89 -3.27 0.23", "Sn -1.80 3.47 -0.13", "Sn 1.79 3.47 -0.14", "Sn 4.00 -0.08 0.39", "Sn -4.00 -0.08 0.39"], "next_states_found": [{"higher_by_eV": {"HSE06": 0.11}, "net_spin_μB": 0, "structure": "One Se lies 0.73 Å beyond the sheet's outer plane of atoms, bridging two atoms, with 1 Se at 2.32 Å and 1 In at 2.60 Å. One In lies 0.21 Å sideways from a site of Sn, with 5 Se at 2.60 (×2), 2.63, 2.77 and 2.79 Å. From it, that site's other neighbours are 1 Se at 3.45 Å. A site of Se is empty, and around it Sn–Sn is 4.37 Å, against 3.82 Å in the perfect sheet. Those two sites are 2.70 Å apart. The sheet bends by 0.2 Å across the cell."}, {"higher_by_eV": {"HSE06": 0.13}, "net_spin_μB": 0, "structure": "One In lies 0.15 Å along the normal and 0.16 Å sideways from a site of Sn, with 6 Se at 2.71 (×3), 2.77 (×2) and 2.91 Å. Of the host's atoms, these have drawn together: Se–Se from 3.82 to 2.38 Å. Of the host's atoms, these have drawn apart: Se–Sn from 2.70 to 3.71 Å and Se–Sn from 2.70 to 4.00 Å. The sheet bends by 0.2 Å across the cell."}]}, {"charge": 0, "method": "HSE06", "net_spin_μB": 1, "structure": "One In lies on a site of Sn, with 6 Se at 2.76 Å.", "largest_moments_μB": ["Se 0.16", "Se 0.15", "Se 0.09", "Se 0.08", "Se 0.05"], "Bader_charges_e": ["In +1.22"], "one_electron_levels_in_the_gap_eV": {"HSE06": ["0.11: down, filled, 92% on Se, 6% on Sn", "0.29: down, empty, 92% on Se, 6% on Sn"], "r²SCAN+rVV10 with spin–orbit coupling": ["0.13: empty"]}, "nearest_atoms": ["In 0.00 0.00 -0.01", "Se 1.97 -1.10 1.57", "Se -1.97 1.11 -1.58", "Se -1.94 -1.11 1.61", "Se 1.95 1.11 -1.61", "Se -0.01 -2.28 -1.55", "Se 0.02 2.28 1.55", "Sn -1.91 3.29 -0.04", "Sn 1.91 -3.29 0.03", "Sn -1.92 -3.29 0.07", "Sn 1.92 3.29 -0.08", "Sn -3.81 -0.01 0.04", "Sn 3.81 0.01 -0.04"], "next_states_found": [{"higher_by_eV": {"HSE06": 0.4}, "net_spin_μB": 1, "structure": "One In lies 0.28 Å along the normal and 0.08 Å sideways from a site of Sn, with 6 Se at 2.67 (×2), 2.70, 2.72 and 2.88 (×2) Å. Of the host's atoms, these have drawn together: Se–Se from 3.82 to 2.39 Å. Of the host's atoms, these have drawn apart: Se–Sn from 2.70 to 3.83 Å and Se–Sn from 2.70 to 3.84 Å. The sheet bends by 0.2 Å across the cell."}]}, {"charge": -1, "method": "HSE06", "net_spin_μB": 0, "structure": "One In lies on a site of Sn, with 6 Se at 2.76 Å.", "Bader_charges_e": ["In +1.26"], "one_electron_levels_in_the_gap_eV": {"HSE06": ["0.13 (×2): filled, 92% on Se, 6% on Sn"], "r²SCAN+rVV10 with spin–orbit coupling": ["0.12 (×2): filled", "0.15 (×2): filled"]}, "charge_correction_eV": 0.56, "nearest_atoms": ["In 0.00 0.00 -0.01", "Se -1.96 -1.13 1.57", "Se 0.00 2.26 1.57", "Se 1.96 -1.13 1.57", "Se 1.96 1.13 -1.58", "Se 0.00 -2.26 -1.58", "Se -1.96 1.13 -1.58", "Sn -1.90 3.28 -0.01", "Sn 1.89 -3.28 0.00", "Sn 3.79 0.00 0.00", "Sn 1.89 3.28 0.00", "Sn -1.90 -3.28 0.00", "Sn -3.79 0.00 -0.01"]}], "lowest_neutral_shapes_of_the_search": [{"method": "r²SCAN+rVV10, roughly, in the small cell", "above_the_lowest_eV": 0.0, "net_spin_μB": 1, "structure": "One In lies on a site of Sn, with 6 Se at 2.75 Å."}, {"method": "r²SCAN+rVV10, roughly, in the small cell", "above_the_lowest_eV": 1.02, "net_spin_μB": 1, "structure": "One Se lies 0.51 Å beyond the sheet's outer plane of atoms, bridging two atoms, with 1 Se at 2.34 Å and 1 In at 2.62 Å. One In lies 0.26 Å along the normal and 0.22 Å sideways from a site of Sn, with 5 Se at 2.59, 2.62 (×2), 2.74 and 2.85 Å. From it, that site's other neighbours are 1 Se at 3.43 Å. A site of Se is empty, and around it Sn–Sn is 4.09 Å, against 3.82 Å in the perfect sheet. Those two sites are 2.71 Å apart."}], "run_times": ["r²SCAN+rVV10 single point in our DFT code (36 atoms): 18 s on 4 vCPUs (AMD EPYC).", "r²SCAN+rVV10 rough relaxations of the search, up to eight in turn, in our DFT code, 15 runs (36 atoms): 67 to 1,878 s each on 4 vCPUs (AMD EPYC, Intel Xeon).", "relaxations with a learned potential, and not DFT (36 atoms): 9 s on one shared H100.", "relaxations with the learned potential PET-MAD, and not DFT (36 atoms): 53 s on 16 vCPUs (Intel Xeon).", "r²SCAN+rVV10 single point in our DFT code, 6 runs (108 atoms): 45 to 162 s each on 16 vCPUs (AMD EPYC, Intel Xeon).", "r²SCAN+rVV10 relaxation in our DFT code, 8 runs (108 atoms): 134 to 556 s each on 16 vCPUs (AMD EPYC, Intel Xeon).", "HSE06 single point in our DFT code (108 atoms): 14 s on one H200.", "HSE06 relaxation in our DFT code, 6 runs (108 atoms): 309 to 1,588 s each on 16 vCPUs (AMD EPYC, Intel Xeon).", "HSE06 relaxation in our DFT code, 4 runs (108 atoms): 12 to 29 s each on one H200.", "HSE06 search for a lower electronic state in our DFT code (108 atoms): 1,009 s on 32 vCPUs (Intel Xeon).", "r²SCAN+rVV10 search for a lower electronic state in our DFT code, 4 runs (108 atoms): 174 to 509 s each on 16 vCPUs (AMD EPYC, Intel Xeon).", "screened hybrid single point in our DFT code (108 atoms): 36 s on one H200.", "screened hybrid single point with a search for a lower electronic state in our DFT code, 2 runs (108 atoms): 56 to 118 s each on one H100.", "rev-vdW-DF2 single point in our DFT code (108 atoms): 47 s on 16 vCPUs (AMD EPYC).", "rev-vdW-DF2 relaxation with a search for a lower electronic state in our DFT code, 4 runs (108 atoms): 75 to 339 s each on 16 vCPUs (AMD EPYC, Intel Xeon).", "r²SCAN+rVV10 spin–orbit single point in our DFT code (108 atoms): 14 s on one H200.", "r²SCAN+rVV10 spin–orbit single point with a search for a lower electronic state in our DFT code, 3 runs (108 atoms): 15 to 46 s each on one H100.", "HSE06 search for a lower electronic state in our DFT code, in which at least one calculation stopped for want of memory (108 atoms): 3,412 s on 16 vCPUs (Intel Xeon).", "HSE06 search for a lower electronic state in our DFT code (108 atoms): 1,201 s on 60 vCPUs (Intel Xeon).", "HSE06 search for a lower electronic state in our DFT code, 2 runs (108 atoms): 38 to 42 s each on one H200.", "screened hybrid single point with a search for a lower electronic state in our DFT code, 2 runs (108 atoms): 52 to 130 s each on one H200.", "r²SCAN+rVV10 spin–orbit single point with a search for a lower electronic state in our DFT code (108 atoms): 33 s on one H200."]}